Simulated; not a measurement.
{"formula": "Mg2SiO4", "space_group": "Pnma", "property": "relaxed structure and ground state", "method": {"name": "PBEsol", "program": "VASP 6.6.1", "in_general": "The crystal is relaxed with density functional theory in VASP, a plane-wave PAW code, using PBEsol, a GGA functional, with spin. DFT starts from a learned potential's guess (PET-MAD or PET-OMat) where that lies near the starting structure, and from the starting structure too where the guess goes far. A few collinear magnetic orders are tried wherever a moment survives, and the relaxation keeps the starting symmetry unless such an order lowers it. All this is at 0 K, for perfectly ordered crystals, without zero-point energy, spin–orbit coupling, a Hubbard U or long-range dispersion forces. VASP gives the energies, forces and stresses, and our own optimiser moves the atoms and the cell, with the stress corrected for the finite cutoff."}, "values": {"volume_Å3_per_atom": 10.41, "density_g_per_cm3": 3.21, "formation_energy_eV_per_atom": -2.886, "band_gap_eV": 4.7, "least_direct_gap_eV": 4.7, "magnetic_order": "none"}, "structure": {"cell": {"a": 10.213, "b": 5.99, "c": 4.765}, "sites": [["Mg", "4a", 0, 0, 0], ["Mg", "4c", 0.2232, 0.25, 0.4916], ["Si", "4c", 0.4063, 0.25, 0.9265], ["O", "4c", 0.054, 0.25, 0.7222], ["O", "4c", 0.4083, 0.25, 0.2677], ["O", "8d", 0.1633, 0.5322, 0.2761]], "relaxed_in": "PBEsol", "starting_structure": "a measured one from the Crystallography Open Database", "before_relaxation": {"space_group": "Pnma", "cell": {"a": 10.201, "b": 5.983, "c": 4.755}, "sites": [["Mg", "4a", 0, 0, 0], ["Mg", "4c", 0.2227, 0.25, 0.4915], ["Si", "4c", 0.406, 0.25, 0.9264], ["O", "4c", 0.0531, 0.25, 0.7211], ["O", "4c", 0.4084, 0.25, 0.2653], ["O", "8d", 0.1627, 0.5332, 0.2778]]}}, "measured": ["Measured at an unlisted temperature: a = 10.201 Å, b = 5.983 Å and c = 4.755 Å (Yamazaki and Toraya, Journal of Applied Crystallography, 1999; COD 9014297). The relaxed volume is 0.5% larger. In the measured cell, the relaxed fractional coordinates put every atom within 0.02 Å of its measured place."], "notes_on_the_results": {"notes": ["Relaxed Mg₂SiO₄: space group Pnma, 28 atoms in the primitive cell, 10.41 Å³ per atom, 3.21 g/cm³", "Neighbours: Mg1 has 6 O (2 at 2.07, 2 at 2.08 and 2 at 2.13 Å) [MgO₆ octahedron, angles 75 to 105°]. Mg2 has 6 O at 2.05 to 2.21 Å [MgO₆ octahedron, angles 72 to 109°]. Si has 4 O (1 at 1.63, 2 at 1.65 and 1 at 1.67 Å) [SiO₄ tetrahedron, angles 102 to 116°]. O1 has 1 Si at 1.67 Å and 3 Mg (1 at 2.05 and 2 at 2.07 Å). O2 has 1 Si at 1.63 Å and 3 Mg (2 at 2.08 and 1 at 2.17 Å). O3 has 1 Si at 1.65 Å and 3 Mg (1 at 2.07, 1 at 2.13 and 1 at 2.21 Å). The shortest Mg–Si distance is 2.70 Å, Mg–Mg 3.00 Å and Si–Si 3.62 Å.", "Formation energy: −2.886 eV per atom, from hcp Mg (space group P6_3/mmc), Si (space group Fd-3m) and O₂ molecules.", "Magnetism: no moments survive from a start with parallel spins.", "Band gap (PBEsol): 4.70 eV, direct, at Γ."]}, "run_times": {"this_calculation": ["VASP, PBEsol single point, 2 runs (28 atoms): 50 s (16 k-points, spin-polarised, light settings) and 64 s (105 k-points) on 32 vCPUs.", "The learned potential PET-OMat, finite-difference Hessian to precondition DFT's relaxation (28 atoms): 10 s on 4 vCPUs (AMD EPYC).", "VASP, PBEsol relaxation (28 atoms, 16 k-points, 3 steps): 78 s on 32 vCPUs (Intel Xeon).", "VASP, PBEsol single point with band energies (28 atoms, 36 k-points, bands at 76 k-points): 2.2 min on 32 vCPUs (Intel Xeon).", "Together these used 2.9 vCPU-hours."]}}